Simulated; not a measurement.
{"formula": "Sc3SnTe2", "space_group": "C2/m", "property": "band gap", "method": {"name": "HSE06, without phonons or spin–orbit coupling, but for the values that name the coupling", "program": "dft", "known_error": "In our tests HSE06 closed several narrow gaps, of up to 0.3 eV, and an optical one of 0.75 eV. A zero can also be false where the real crystal has a lower symmetry."}, "notes": ["The calculation keeps the crystal's symmetry, so it could miss a gap that needs orbitals or charges to order, or atoms to pair."], "values": {"band_gap_eV": 0.0, "band_gap_with_spin_orbit_eV": 0.0}, "structure": {"cell": {"a": 7.186, "b": 12.451, "c": 7.206, "beta": 109.43}, "sites": [["Sc", "4i", 0.2636, 0, 0.7626], ["Sc", "8j", 0.2487, 0.3289, 0.7604], ["Sn", "4g", 0, 0.3326, 0], ["Te", "2a", 0, 0, 0], ["Te", "2d", 0, 0.5, 0.5], ["Te", "4h", 0, 0.1639, 0.5]], "relaxed_in": "r²SCAN+rVV10", "starting_structure": "a calculated one from the Alexandria database"}, "ground_state": {"method": "r²SCAN+rVV10", "program": "dft", "energy_above_hull_meV_per_atom": 27, "band_gap_eV": 0.0, "band_gap_with_spin_orbit_eV": 0.0, "magnetic_order": "none"}, "notes_on_the_results": {"notes": ["When HSE06 is made self-consistent with spin–orbit coupling, there is still no gap."]}, "run_times": {"this_property": ["HSE06 single point with band energies (12 atoms, 4×4×4 k-mesh, bands at 8 k-points): 57 s on 16 vCPUs (AMD EPYC).", "r²SCAN+SOC single point with band energies (12 atoms, 96 k-points, with a search for the band edges over many further k-points): 52 s on 16 vCPUs (AMD EPYC).", "HSE06+SOC single point with band energies (12 atoms, 4×4×4 k-mesh, bands at 4 k-points): 4.0 min on 32 vCPUs (AMD EPYC).", "r²SCAN single point (12 atoms, 36 k-points): 8 s on 4 vCPUs (AMD EPYC).", "r²SCAN single point (12 atoms, 288 k-points): 16 s on 16 vCPUs (AMD EPYC).", "r²SCAN single point with band energies (12 atoms, 180 k-points, bands at 241 k-points): 15 s on 16 vCPUs (AMD EPYC).", "Together these used 2.7 vCPU-hours."]}}